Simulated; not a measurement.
{"formula": "Li2ScNpS4", "space_group": "P2/m", "property": "orbital make-up of the electronic states", "method": {"name": "r²SCAN, with Löwdin's projections of the states", "program": "our DFT code", "known_error": "In our tests on 61 crystals, our DFT code and VASP agreed within 0.05 eV on a centre and 1 point on a share nine times in ten, but another choice of orbitals often changes a share by 10 to 60% of itself, and typically moves a centre by 0.1 eV, or by 0.3 for an early metal's d and 0.7 for a metal's p."}, "notes": ["Our DFT code projects the states on free atoms' orbitals, made orthogonal by Löwdin's method, and our own script averages over energy, so counts and shares are approximate.", "A shell's centre is the mean energy of the middle 80% of its filled states, over all its element's atoms, and its marks are the means around their 10% and 90% points. Its count includes its share of the bonds, so a formally empty shell has one too.", "Energies are from the Fermi level, and states are counted down to −12 eV, or −17 for Sc 3d, Np 6d and S 3p. A shell may have gaps between its marks, so its centre is a mean and needn't be a level. Weight in a distant band can pull a mark far out, and the centre too.", "In reality the 5f states of Np are much changed by spin–orbit coupling and by correlation, which are left out, so their figures are only a rough guide.", "Densities of states are of both spins, and are converged to about 5%, except beside narrow peaks and in dips. Those at the Fermi level are averaged over about 0.1 eV, so beside a steep edge they take in its tail.", "The rest of the states lies in shells that aren't named, such as most elements' outer s, or in no orbital, as between the atoms. Most metals' empty p shells aren't projected on, so their neighbours' counts and shares take in part of that weight.", "The d shells of Sc and Np are wide enough to take in part of the neighbours' states, so their weight in the filled states and at the Fermi level can be too high.", "The remaining notes are on the crystal's structure and ground state.", "A partly filled 5f shell has several states in r²SCAN, and a calculation can end in one that is up to 0.1 eV per atom above the lowest, with another gap and another ranking of the magnetic orders.", "The ground state's moments on neptunium are the spins alone, without the orbital moments that spin–orbit coupling brings. The real moments on neptunium, and their order, may be quite different, or they may vanish.", "r²SCAN puts the filled 5f levels of neptunium too high and the empty ones too low, which can close a gap, and then makes its magnetic order unreliable.", "r²SCAN can give a metal moments that are too large, or that the real one lacks, and can choose the wrong order."], "caution": "The crystal's structure or ground state is in some doubt; see the notes after the results.", "structure": {"cell": {"a": 6.542, "b": 3.85, "c": 6.697, "beta": 110.02}, "sites": [["Li", "1a", 0, 0, 0], ["Li", "1f", 0, 0.5, 0.5], ["Sc", "1e", 0.5, 0.5, 0], ["Np", "1g", 0.5, 0, 0.5], ["S", "2m", 0.2569, 0, 0.7667], ["S", "2n", 0.2487, 0.5, 0.2305]], "relaxed_in": "r²SCAN", "starting_structure": "a calculated one from the Alexandria database"}, "values": {"filled_shells": {"Sc 3d": {"electrons_per_atom": 1.6, "centre_eV": null, "lower_mark_eV": null, "upper_mark_eV": -2.4}, "Np 6d": {"electrons_per_atom": 2.1, "centre_eV": null, "lower_mark_eV": null, "upper_mark_eV": -2.9}, "Np 5f": {"electrons_per_atom": 4.2, "centre_eV": -0.93, "lower_mark_eV": -2.8, "upper_mark_eV": -0.5}, "S 3p": {"electrons_per_atom": 4.8, "centre_eV": -3.82, "lower_mark_eV": -5.2, "upper_mark_eV": -2.6}}, "states_at_the_fermi_level_per_eV_per_atom": 0.026, "mean_states_per_eV_per_atom_in_ranges_from_the_fermi_level": {"−1.5 to 0 eV": 0.33, "−0.3 to 0 eV": 0.067, "0 to 0.3 eV": 0.033, "0 to 1.5 eV": 0.6}, "shares_at_the_fermi_level_percent": {"Np 5f": 62, "S 3p": 16, "Sc 3d": 12, "Np 6d": 8, "the rest": 2}, "states_at_the_fermi_level_per_eV_per_atom_of_its_element": {"Sc 3d": 0.024, "Np 6d": 0.016, "Np 5f": 0.13, "S 3p": 0.008}}, "ground_state": {"method": "r²SCAN", "program": "our DFT code", "energy_above_hull_meV_per_atom": 42, "magnetic_order": "ferromagnetic", "kind_of_order_is_decided_in_this_method": false}, "notes_on_the_results": {"notes": ["Part of Sc 3d lies far down, among the s bands, which pull its lower mark down to −9.9 eV, and can pull its centre too, which comes out at −4.16 eV, so neither is given as a value.", "Part of Np 6d lies far down, among the s bands, which pull its lower mark down to −13.6 eV, and can pull its centre too, which comes out at −5.67 eV, so neither is given as a value.", "Within 1.5 eV of the Fermi level the density of states, per eV and atom and averaged over about 0.1 eV, is highest (1.32) at +1.30 eV. Unaveraged, it is under 0.002, as in a gap or a very light band, from about −2.16 to −1.06 eV.", "The remaining notes are on the crystal's structure and ground state.", "The magnetic order is undecided, since the lowest states are too close to rank with confidence.", "The ground state's bands, in r²SCAN, touch or overlap only slightly, and that functional can close a real gap."]}, "run_times": {"this_property": ["Our DFT code, r²SCAN single point with density of states (8 atoms, 324 k-points, 2,057-point k-mesh for the density of states, spin-polarised): 82 s on 16 vCPUs (Intel Xeon)."]}}